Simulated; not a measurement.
{"formula": "La3Cu3Sb4", "space_group": "I-43d", "property": "band gap under pressure", "method": {"name": "r²SCAN, from cells of slightly less and more volume with the shape and atoms relaxed, at 0 K", "program": "dft", "known_error": "In our tests of r²SCAN on nine mostly stiff crystals without moments, the gap's dE/d ln V was on average 1.0 eV from the measured one and its dE/dP 7 meV per GPa, though a soft crystal's error per GPa can be many times that."}, "notes": ["The remaining notes are on the crystal's structure and ground state.", "The ground state's band edges weren't searched for again with spin–orbit coupling, so its gap with that may be too wide. The ground state's two gaps alone don't show whether spin–orbit coupling has inverted the bands."], "caution": "Some of these results are doubtful; see the notes after them.", "structure": {"cell": {"a": 9.888}, "sites": [["La", "12a", 0.375, 0, 0.25], ["Cu", "12b", 0.875, 0, 0.25], ["Sb", "16c", 0.0779, 0.0779, 0.0779]], "relaxed_in": "r²SCAN", "starting_structure": "a calculated one from the Materials Project"}, "values": {"gap_slope_with_pressure_meV_per_GPa": 1.1, "gap_slope_with_log_volume_eV": -0.08, "least_direct_gap_slope_with_log_volume_eV": -0.41, "hydrostatic_bulk_modulus_GPa": 73.8}, "ground_state": {"method": "r²SCAN", "program": "dft", "energy_above_hull_meV_per_atom": 0, "band_gap_eV": 0.42, "band_gap_with_spin_orbit_eV": 0.32, "magnetic_order": "none"}, "notes_on_the_results": {"notes": ["With 2% less and more volume (steps of 0.02 in ln V), and the shape and atoms relaxed, the pressure changes by +1.54 and −1.41 GPa, which is a bulk modulus of 73.8 GPa.", "The r²SCAN gap changes by +1 meV when squeezed and by −2 meV when stretched, so dE/d ln V is −0.08 eV and dE/dP is 1.1 meV per GPa.", "The least direct gap changes by +8 meV when squeezed and by −9 meV when stretched, so its dE/d ln V is −0.41 eV and its dE/dP is 5.5 meV per GPa.", "A slope of under 1 eV in the volume is within the method's error, so even its sign is unsure.", "Spin–orbit coupling may invert the bands, and these values, which leave it out, could then be far off.", "The remaining notes are on the crystal's structure and ground state.", "In r²SCAN, a gap as narrow as this crystal's is often half the real one, or less."]}, "run_times": {"this_property": ["r²SCAN relaxation in a fixed cell, 3 runs (20 atoms, 5×5×5 k-mesh): from 17 s to 24 s (both of those: 2 steps) on 16 vCPUs (AMD EPYC), summing to 65 s.", "r²SCAN single point with band energies, 6 runs (20 atoms, 4×4×4 k-mesh): from 33 s (bands at 9 k-points) to 37 s (bands at 8 k-points) on 4 vCPUs (AMD EPYC), summing to 3.6 min.", "Together these used 32 vCPU-minutes."]}}